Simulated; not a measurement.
{"formula": "CaAuZn2Si", "space_group": "I4mm", "property": "optical response and colour of a metal", "method": {"name": "r²SCAN", "program": "dft", "known_error": "In our tests on 21 metals, its reflectance near 633 nm missed the measured one by 4 percentage points in the median, but by 19 to 28 in copper, TiN and AuAl₂, and in an earlier test by 38 in VN."}, "notes": ["The spectrum is that of independent particles, without local fields or spin–orbit coupling. The free electrons' damping isn't calculated, but taken as 0.1 eV. The transitions between bands are smeared by 0.1 eV, and their lifetimes, which would smooth peaks and dips, are left out.", "A reflectance is a flat surface's at normal incidence, and the colour is that of its mirror reflection in daylight. They and ε are means over polarisations. The film is free-standing and has that mean ε, and the sunlight is AM1.5G. The sphere is far smaller than the wavelength, and a value for a range is a mean over photon energy. The dip is the lowest clear local minimum from 390 to 750 nm, and its place is only rough.", "r²SCAN puts the filled d bands of Au too high, so any transitions from them begin too low, in a true metal by some tenths of an eV.", "The lowest plasmon is taken as the first energy at which ε₁ rises through zero with an ε₂ under 2, or under 5 if that zero is sharp. The strongest peak of energy loss can lie far higher. Over 8 eV ε₁ often grazes zero, so the plasmon can be many eV wide, and another zero could have counted. Its energy hasn't been tested against measurement."], "structure": {"cell": {"a": 4.122, "c": 10.979}, "sites": [["Ca", "2a", 0, 0, 0], ["Au", "2a", 0, 0, 0.3888], ["Zn", "4b", 0, 0.5, 0.2375], ["Si", "2a", 0, 0, 0.6112]], "relaxed_in": "r²SCAN", "starting_structure": "a guess, made by putting other elements into a known structure and scaling its cell"}, "values": {"unscreened_plasma_energy_of_free_electrons_eV": 5.81, "least_unscreened_plasma_energy_over_polarisations_eV": 4.98, "polarisation_of_plasmon_and_onset": "along c", "lowest_plasmon_eV": 12.45, "interband_onset_eV": null, "reflectance_percent": {"450 nm": 56, "550 nm": 52, "633 nm": 46, "650 nm": 44}, "permittivity_at_633_nm": {"ε1": 9.4, "ε2": 17}, "dip_in_reflectance": {"wavelength_nm": 710, "reflectance_percent": 42}, "interband_ε2": {"0.5 eV": 20, "0.75 eV": 9.7, "1 eV": 5.5, "1.25 eV": 5.9, "1.5 eV": 8.9, "2 eV": 17, "3 eV": 17, "5 eV": 6.3}, "colour_CIELAB": {"L*": 77, "a*": -4, "b*": -5, "C*": 6}, "sunlight_absorbed_by_an_opaque_piece_percent": 43, "daylight_through_a_10_nm_film_percent": 21, "width_of_hyperbolic_range_eV": 0.0, "absorption_of_a_small_sphere_in_water_um2_per_um3": {"400 to 700 nm": 13, "700 to 1350 nm": 8.7}, "mean_interband_ε2_from_800_to_2500_nm": 8.9}, "ground_state": {"method": "r²SCAN", "program": "dft", "energy_above_hull_meV_per_atom": 0, "magnetic_order": "none"}, "notes_on_the_results": {"notes": ["The free electrons' plasma energy is 5.81 eV (5.0 across c and 7.2 along c). The plasmon is given for light polarised along c, where the crystal conducts best. That polarisation's ε₁ first rises through zero at 1.71 eV, but with an ε₂ of 8.0 that is too damped to count as a plasmon. The lowest zero that is sharp, or has little loss, is the plasmon at 12.45 eV.", "Up to 8 eV, the mean ε₂ of the transitions between bands has a local peak of 24 at 2.4 eV. For light polarised along c, the ε₂ of the transitions between bands is already over 1 at 0.3 eV, the lowest energy that is looked at, so no onset is given. A clear window, in which it stays under 1 just above the plasmon, is looked for only where the plasmon lies under 5 eV.", "Between 0.5 and 5 eV, a small sphere of it in water absorbs with its most prominent peak at 1.57 eV, where its cross-section for each volume is 13 μm² per μm³ and ε is −4.4 + 6.1i for the polarisation that absorbs most. By 5 eV that cross-section has risen further, to 81. The sphere's plasmon needs ε₁ near −3.5 and a small ε₂.", "From 1.16 eV to 1.70 eV, ε₁ is negative for one polarisation and positive for another, and that is the widest of several such stretches. But to count as hyperbolic it has to be larger in size than ε₂ in both, and no such range is 0.05 eV wide. Within that stretch it comes nearest at 1.51 eV, where ε is 9.9 + 12i across c and −7.0 + 5.3i along c."]}, "run_times": {"this_property": ["r²SCAN single point with independent-particle optics (5 atoms, 800 k-points, 400-point k-mesh for the optics, 63 bands, k·p interpolation between the k-points): 57 s on 4 vCPUs (AMD EPYC)."]}}